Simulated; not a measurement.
{"formula": "FeNi3", "space_group": "Pm-3m", "property": "dilute substitutional solute", "of": {"solute": "Sb"}, "method": {"name": "r²SCAN supercell, relaxed in a fixed cell and corrected for its strain", "program": "dft", "known_error": "In pure non-magnetic metals, plain r²SCAN missed 22 measured heats of solution by 0.13 eV on average and up to 0.5, 32 changes of volume by 0.6 Å³ and up to 3.8, with transition metals' the worst, and 18 bindings with a vacancy by 0.07 eV and up to 0.2, and all three heats at saturation were 0.3 to 0.7 eV too high; no compound was checked; no magnet was checked in this functional."}, "notes": ["One atom of Sb took the place of one of Fe or Ni in a ferromagnetic supercell of 64 atoms that repeats every 9.9 Å, and the atoms were relaxed in the fixed cell. Each of two unlike sites was calculated.", "No site between the atoms was calculated. Each relaxation kept its starting symmetry, so a lower form with less would have been missed. Zero-point motion and the entropy of vibrations are left out.", "The remaining notes are on the crystal's structure and ground state.", "r²SCAN can give a metal moments that are too large, or that the real one lacks, and can choose the wrong order."], "caution": "Some of these results are doubtful; see the notes after them.", "values": {"replaces": "Fe", "heat_of_solution_from_its_element_eV": 0.1, "chemical_potential_of_the_replaced_atom_for_that_heat_from_its_element_eV": -0.51, "heat_of_solution_at_saturation_eV": 0.6, "change_of_volume_Å3_per_solute_atom": 7.7}, "structure": {"cell": {"a": 3.514}, "sites": [["Fe", "1a", 0, 0, 0], ["Ni", "3c", 0, 0.5, 0.5]], "relaxed_in": "r²SCAN", "starting_structure": "a measured one from the Crystallography Open Database"}, "ground_state": {"method": "r²SCAN", "program": "dft", "energy_above_hull_meV_per_atom": 0, "magnetic_order": "ferromagnetic"}, "notes_on_the_results": {"notes": ["Its heat of solution on Fe is 0.10 eV, counted from rhombohedral Sb (space group R-3m). That is for the growth of the host that favours the solute most, with a chemical potential, counted from the element at 0 K, of −0.51 eV for Fe, in equilibrium with solid FeNi₈ from Alexandria. It would be 1.19 eV on Ni, in the growth that favours each. At saturation the heat on Fe is 0.60 eV, with chemical potentials, counted from the elements at 0 K, of −0.50 eV for Sb and −0.51 eV for Fe, in equilibrium with solid FeNi₈ from Alexandria and solid NiSb from the Materials Project. The higher that is, the less dissolves.", "Relaxing moves the nearest atoms: 12 Ni by 0.07 Å outwards on average. By the cell's stress and the host's bulk modulus, each atom of Sb would swell the crystal by 7.7 Å³, or 71% of a mean atom's volume. For the fixed cell's strain, 0.04 eV has been taken off its energy there. For so large a misfit, larger cells changed the heats by up to 0.2 eV in our tests. The Sb has next to no moment. It changes the crystal's net moment by −4.40 μB."]}, "run_times": {"this_property": ["Choice of a supercell: 2 s on 16 vCPUs (Intel Xeon).", "r²SCAN single point, 3 runs (4 atoms, 3,456 k-points, spin-polarised): 9 to 12 s each on 4 vCPUs (AMD EPYC), summing to 31 s.", "r²SCAN single point, 2 runs (64 atoms, 6×6×6 k-mesh, spin-polarised): 3.0 to 8.0 min each on 16 vCPUs.", "r²SCAN relaxation in a fixed cell, 4 runs (64 atoms, 3×3×3 k-mesh, spin-polarised): from 35 s (4 steps) to 5.6 min (5 steps) on 16 vCPUs, summing to 8.1 min.", "Together these used 5.1 vCPU-hours.", "Its runs, timed or not, include those on the perfect crystal, but not any shared ones behind its elements' energies and its competing phases."]}}